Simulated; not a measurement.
{"formula": "ScTiCu4Ga2", "space_group": "P4/mmm", "property": "relaxed structure and formation energy", "method": {"name": "r²SCAN", "program": "dft", "known_error": "On alloys and other crystals with few anions or none in our tests, it missed measured formation enthalpies by 0.05 eV per atom and volumes by 1.5% on average. Its competing phases and elements may have used any of our builds. Put on one zero, their energies agreed within 0.13 meV per atom in nine of ten, but about one magnetic run in fifty ended in another state."}, "notes": ["A learned potential took the relaxation's first steps, and DFT finished it. No distortion of lower symmetry was looked for, except any that an order of spins or orbitals brings, so the crystal may be unstable against one.", "The hull is built from a list of measured and predicted phases of these elements, in the same method. Most of those were relaxed by a learned potential and then loosely by DFT, which in a few left the potential's cell as it was.", "In our tests the cohesive energies of 22 transition metals missed by 0.4 eV per atom on average, and a compound carries its elements' errors in proportion.", "The states at the Fermi level are averaged over about 0.1 eV.", "A label such as Ga1 counts that element's sites, in the structure's order.", "Our list of phases has no other structure of this formula, so none was compared."], "structure": {"cell": {"a": 4.274, "c": 6.045}, "sites": [["Sc", "1a", 0, 0, 0], ["Ti", "1d", 0.5, 0.5, 0.5], ["Cu", "4i", 0, 0.5, 0.262], ["Ga", "1b", 0, 0, 0.5], ["Ga", "1c", 0.5, 0.5, 0]], "relaxed_in": "r²SCAN", "before_relaxation": {"source": "a calculated one from the Open Quantum Materials Database", "space_group": "P4/mmm", "cell": {"a": 4.291, "c": 6.106}, "sites": [["Sc", "1a", 0, 0, 0], ["Ti", "1d", 0.5, 0.5, 0.5], ["Cu", "4i", 0, 0.5, 0.2602], ["Ga", "1b", 0, 0, 0.5], ["Ga", "1c", 0.5, 0.5, 0]]}}, "values": {"formation_energy_eV_per_atom": -0.343, "energy_above_hull_meV_per_atom": 10, "cohesive_energy_eV_per_atom": 4.09, "band_gap_eV": 0.0, "states_at_fermi_level_per_eV_per_atom": 0.25, "unenhanced_sommerfeld_coefficient_mJ_per_K2_per_mol_of_atoms": 0.59, "density_g_per_cm3": 7.32, "volume_Å3_per_atom": 13.8, "magnetic_order": "none", "dimensions_of_bonding": 3, "is_polar": false, "nearest_neighbours_Å": {"Cu–Ga": 2.58, "Ti–Cu": 2.58, "Sc–Cu": 2.66}, "neighbours": {"Sc": "8 Cu at 2.66 Å and 6 Ga at 3.02 Å", "Ti": "8 Cu at 2.58 Å and 6 Ga at 3.02 Å", "Cu": "2 Ti at 2.58 Å, 4 Ga (2 at 2.58 and 2 at 2.66 Å), 2 Sc at 2.66 Å and 5 Cu (1 at 2.88 and 4 at 3.02 Å)", "Ga1": "8 Cu at 2.58 Å, 4 Ti at 3.02 Å and 2 Sc at 3.02 Å", "Ga2": "8 Cu at 2.66 Å, 4 Sc at 3.02 Å and 2 Ti at 3.02 Å"}, "lowest_mixture_of_other_formulas": [{"formula": "ScCuGa", "space_group": "Imm2", "share_of_atoms": 0.375, "formation_energy_eV_per_atom": -0.561, "structure_is_from": "Alexandria"}, {"formula": "TiCuGa", "space_group": "P6_3/mmc", "share_of_atoms": 0.375, "formation_energy_eV_per_atom": -0.379, "structure_is_by_analogy": true}, {"formula": "Cu", "share_of_atoms": 0.25}], "energy_above_that_mixture_meV_per_atom": 10}, "notes_on_the_results": {"notes": ["The formation energy is relative to hcp Sc (ferromagnetic in r²SCAN, unlike the real metal; the moments lower that metal by about 40 meV per Sc atom), ω-Ti (lower in r²SCAN than its usual form), fcc Cu and α-Ga.", "No lower state came from starting with parallel or opposed spins."]}, "run_times": {"relaxation_and_ground_state": ["The learned potential PET-MAD, first guess at the structure, which DFT may not use (8 atoms): 9 s on 4 vCPUs (Intel Xeon).", "r²SCAN single point, 11 runs: from 5 s (8 atoms, 256 k-points, light settings) to 35 s (16 atoms, 128 k-points, spin-polarised, light settings) on 4 vCPUs (AMD EPYC), summing to 3.2 min.", "r²SCAN relaxation (8 atoms, 360 k-points, 4 steps): 14 s on 4 vCPUs (AMD EPYC).", "r²SCAN relaxation (8 atoms, 768 k-points, 5 steps): 10 s on 16 vCPUs (AMD EPYC).", "r²SCAN single point with band energies (8 atoms, 392 k-points, bands at 193 k-points): 16 s on 4 vCPUs (AMD EPYC).", "Together these used 18 vCPU-minutes."]}}